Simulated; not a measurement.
{"formula": "Ca2ZnSn", "space_group": "P2_1/m", "property": "orbital make-up of the electronic states", "method": {"name": "r²SCAN, with Löwdin's projections of the states", "program": "our DFT code", "known_error": "In our tests on 61 crystals, our DFT code and VASP agreed within 0.05 eV on a centre and 1 point on a share nine times in ten, but another choice of orbitals often changes a share by 10 to 60% of itself, and typically moves a centre by 0.1 eV, or by 0.3 for an early metal's d and 0.7 for a metal's p."}, "notes": ["Our DFT code projects the states on free atoms' orbitals, made orthogonal by Löwdin's method, and our own script averages over energy, so counts and shares are approximate.", "A shell's centre is the mean energy of the middle 80% of its filled states, over all its element's atoms, and its marks are the means around their 10% and 90% points. Its count includes its share of the bonds, so a formally empty shell has one too.", "In our tests against measurement (in arXiv:1505.05245 and arXiv:2007.11150), r²SCAN put the d states of Zn and Cd 1.6 to 3.2 eV too high.", "Energies are from the Fermi level, and states are counted down to −17 eV. A shell may have gaps between its marks, so its centre is a mean and needn't be a level. Weight in a distant band can pull a mark far out, and the centre too.", "Densities of states are of both spins, and are converged to about 5%, except beside narrow peaks and in dips. Those at the Fermi level are averaged over about 0.1 eV, so beside a steep edge they take in its tail.", "The rest of the states lies in shells that aren't named, such as most elements' outer s, or in no orbital, as between the atoms. Most metals' empty p shells aren't projected on, so their neighbours' counts and shares take in part of that weight.", "The empty d shell of Ca is projected on for the shares, and not for the counts.", "The d shell of Ca is wide enough to take in part of the neighbours' states, so its weight at the Fermi level can be too high.", "These states are calculated without spin–orbit coupling, which would split Sn 5p."], "caution": "The crystal's structure or ground state is in some doubt; see the notes after the results.", "structure": {"cell": {"a": 6.251, "b": 4.562, "c": 8.257, "beta": 109.35}, "sites": [["Ca", "2e", 0.2082, 0.25, 0.4185], ["Ca", "2e", 0.21, 0.25, 0.9356], ["Zn", "2e", 0.6428, 0.25, 0.7871], ["Sn", "2e", 0.6484, 0.25, 0.2867]], "relaxed_in": "r²SCAN", "starting_structure": "a guess, made by putting other elements into a known structure and scaling its cell"}, "values": {"filled_shells": {"Zn 3d": {"electrons_per_atom": 10.0, "centre_eV": -7.3, "lower_mark_eV": -7.5, "upper_mark_eV": -7.1}, "Sn 5s": {"electrons_per_atom": 1.7, "centre_eV": -7.13, "lower_mark_eV": -8.2, "upper_mark_eV": -3.7}, "Sn 5p": {"electrons_per_atom": 4.4, "centre_eV": -1.66, "lower_mark_eV": -4.0, "upper_mark_eV": -0.6}}, "states_at_the_fermi_level_per_eV_per_atom": 0.057, "mean_states_per_eV_per_atom_in_ranges_from_the_fermi_level": {"−1.5 to 0 eV": 0.61, "−0.3 to 0 eV": 0.23, "0 to 0.3 eV": 0.062, "0 to 1.5 eV": 0.57}, "shares_at_the_fermi_level_percent": {"Ca 3d": 44, "Sn 5p": 36, "the rest": 19}, "states_at_the_fermi_level_per_eV_per_atom_of_its_element": {"Ca 3d": 0.05, "Zn 3d": 0.001, "Sn 5s": 0.001, "Sn 5p": 0.081}}, "ground_state": {"method": "r²SCAN", "program": "our DFT code", "energy_above_hull_meV_per_atom": 47, "magnetic_order": "none"}, "notes_on_the_results": {"notes": ["Within 1.5 eV of the Fermi level the density of states, per eV and atom and averaged over about 0.1 eV, is highest (0.94) at +1.15 eV. Within 1.5 eV of the Fermi level it is lowest (0.039) at +0.10 eV.", "The remaining notes are on the crystal's structure and ground state.", "The ground state's bands, in r²SCAN, touch or overlap only slightly, and that functional can close a real gap."]}, "run_times": {"this_property": ["Our DFT code, r²SCAN single point with density of states, 2 runs (8 atoms, 240 k-points, 1,485-point k-mesh for the density of states): 38 to 40 s each on 16 vCPUs (Intel Xeon).", "Of these, the runs added for the analysis of the shells (methods run: r²SCAN) used 11 vCPU-minutes.", "Of these, the runs added for the analysis of the Fermi level (methods run: r²SCAN) used 10 vCPU-minutes.", "A calculation may also rest on runs that weren't added for it."]}}